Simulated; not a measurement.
{"formula": "Mg6ZnFeO8", "space_group": "P4/mmm", "property": "relaxed structure and formation energy", "method": {"name": "r²SCAN+U (U = 2.5 eV on Fe)", "program": "dft", "known_error": "On oxides and halides with a U in our tests, it missed measured formation enthalpies by 0.03 eV per atom and volumes by 1% on average. Its competing phases and elements may have used any of our builds. Put on one zero, their energies agreed within 0.13 meV per atom in nine of ten, but about one magnetic run in fifty ended in another state."}, "notes": ["A learned potential took the relaxation's first steps, and DFT finished it. No distortion of lower symmetry was looked for, except any that an order of spins or orbitals brings, so the crystal may be unstable against one.", "The hull is built from a list of measured and predicted phases of these elements, in the same method. Most of those were relaxed by a learned potential and then loosely by DFT, which in a few left the potential's cell as it was.", "The energies of the metals with a U, and of O₂, F₂ and Cl₂, each have a shift that is fitted to measured formation enthalpies.", "A label such as Mg1 counts that element's sites, in the structure's order.", "The formation energy is relative to hcp Mg, hcp Zn, Fe's fitted energy and O₂'s fitted energy.", "Our list of phases has no other structure of this formula, so none was compared.", "The relaxed crystal is itself among the listed phases, one from the Materials Project.", "In our tests on oxides, the gap in r²SCAN with a U missed measured ones by 0.5 eV on average, and was about as often too wide as too narrow.", "r²SCAN+U can choose the wrong magnetic order, or give one to a crystal that really has none."], "caution": "Some of these results are doubtful; see the notes after them.", "structure": {"cell": {"a": 4.229, "c": 8.487}, "sites": [["Mg", "1a", 0, 0, 0], ["Mg", "1c", 0.5, 0.5, 0], ["Mg", "4i", 0, 0.5, 0.249], ["Zn", "1b", 0, 0, 0.5], ["Fe", "1d", 0.5, 0.5, 0.5], ["O", "2e", 0, 0.5, 0.5], ["O", "2f", 0, 0.5, 0], ["O", "2g", 0, 0, 0.2482], ["O", "2h", 0.5, 0.5, 0.2439]], "relaxed_in": "r²SCAN+U (U = 2.5 eV on Fe)", "before_relaxation": {"source": "a calculated one from the Materials Project", "space_group": "P4/mmm", "cell": {"a": 4.275, "c": 8.606}, "sites": [["Mg", "1a", 0, 0, 0], ["Mg", "1c", 0.5, 0.5, 0], ["Mg", "4i", 0, 0.5, 0.2492], ["Zn", "1b", 0, 0, 0.5], ["Fe", "1d", 0.5, 0.5, 0.5], ["O", "2e", 0, 0.5, 0.5], ["O", "2f", 0, 0.5, 0], ["O", "2g", 0, 0, 0.2479], ["O", "2h", 0.5, 0.5, 0.244]]}}, "values": {"formation_energy_eV_per_atom": -2.658, "energy_above_hull_meV_per_atom": 21, "band_gap_eV": 2.46, "density_g_per_cm3": 4.32, "volume_Å3_per_atom": 9.48, "magnetic_order": "antiferromagnetic", "kind_of_order_is_decided_in_this_method": true, "net_moment_μB_per_formula_unit": 0.0, "dimensions_of_bonding": 3, "is_polar": false, "nearest_neighbours_Å": {"Mg–O": 2.07, "Fe–O": 2.11, "Zn–O": 2.11}, "neighbours": {"Mg1, Mg2 and Mg3": "6 O at 2.07 to 2.13 Å [MgO₆ octahedron]", "Zn": "6 O (4 at 2.11 and 2 at 2.14 Å) [ZnO₆ octahedron]", "Fe": "6 O (4 at 2.11 and 2 at 2.17 Å) [FeO₆ octahedron]", "O1": "2 Zn at 2.11 Å, 2 Fe at 2.11 Å and 2 Mg at 2.13 Å", "O2": "6 Mg at 2.11 Å", "O3": "5 Mg at 2.11 Å and 1 Zn at 2.14 Å", "O4": "5 Mg (1 at 2.07 and 4 at 2.11 Å) and 1 Fe at 2.17 Å"}, "shortest_distances_of_other_pairs_Å": {"Mg–Mg": 2.99, "Zn–Fe": 2.99, "Mg–Zn": 3.0, "Mg–Fe": 3.0}, "lowest_mixture_of_other_formulas": [{"formula": "MgO", "space_group": "Fm-3m", "share_of_atoms": 0.708, "formation_energy_eV_per_atom": -3.047, "structure_is_from": "the Materials Project"}, {"formula": "MgFe2O4", "space_group": "P4_122", "share_of_atoms": 0.146, "formation_energy_eV_per_atom": -2.111, "structure_is_from": "the Materials Project"}, {"formula": "ZnO", "space_group": "P6_3mc", "share_of_atoms": 0.125, "formation_energy_eV_per_atom": -1.71, "structure_is_from": "the Materials Project"}, {"formula": "Fe", "share_of_atoms": 0.021}], "energy_above_that_mixture_meV_per_atom": 21}, "notes_on_the_results": {"notes": ["Through its 6 O, Mg1 shares edges with 12 Mg, and corners with 4 Mg (Mg–O–Mg 180°) and 2 Zn. Through its 6 O, Mg2 shares edges with 12 Mg, and corners with 4 Mg (Mg–O–Mg 180°) and 2 Fe. Through its 6 O, Mg3 shares edges with 8 Mg, 2 Zn and 2 Fe, and corners with 6 Mg (Mg–O–Mg 178 to 180°). Through its 6 O, Zn shares edges with 8 Mg and 4 Fe, and corners with 2 Mg and 4 Zn (Zn–O–Zn 180°). Through its 6 O, Fe shares edges with 8 Mg and 4 Zn, and corners with 2 Mg and 4 Fe (Fe–O–Fe 180°).", "The lowest calculated mixture of competing phases rests on the fitted energy of Fe, with which that metal's compounds are usually off by 0.1 eV for each of its atoms, and seldom by over 0.3. Alloys and other metal-rich compounds of Fe are left out in r²SCAN+U, and one of them might lower the mixture.", "Occupations of the d shells' natural orbitals, out of 1 for each spin, with U = 2.5 eV on Fe: Fe, majority 1.00 × 4, 0.99 and minority 0.99, 0.14, 0.11, 0.04 × 2.", "The electrons with a U may settle in several states, and this is the lowest that a search found in this cell. The orbitals with a U have less symmetry than the starting structure, and the atoms were free to follow.", "Whether the band gap is direct is left open, since the calculated cell, of 32 atoms, is nearly 16 copies of a smaller one, whose bands it folds together."]}, "run_times": {"relaxation_and_ground_state": ["The learned potential PET-OMat, first guess at the structure, which DFT may not use (16 atoms): 10 s on 4 vCPUs (Intel Xeon).", "r²SCAN+U single point (16 atoms, 64 k-points, spin-polarised): 22 s on 4 vCPUs (AMD EPYC).", "r²SCAN+U search for the lowest filling of the orbitals, 2 runs (spin-polarised, light settings): 12 s (32 atoms, 9 k-points) and 89 s (16 atoms, 16 k-points) on 4 vCPUs (AMD EPYC).", "r²SCAN+U single point, 11 runs: from 8 s (16 atoms, 64 k-points, light settings) to 21 s (32 atoms, 32 k-points, spin-polarised, light settings) on 4 vCPUs (AMD EPYC), summing to 2.6 min.", "r²SCAN+U single point, 2 runs (32 atoms, 32 k-points, spin-polarised, light settings): 11 to 12 s each on 16 vCPUs (AMD EPYC).", "r²SCAN+U relaxation (16 atoms, 64 k-points, spin-polarised, 5 steps): 28 s on 4 vCPUs (AMD EPYC).", "r²SCAN+U relaxation, 3 runs (spin-polarised): from 10 s (16 atoms, 64 k-points, 4 steps) to 33 s (32 atoms, 147 k-points, 4 steps) on 16 vCPUs (AMD EPYC), summing to 57 s.", "r²SCAN+U single point with band energies, 2 runs (32 atoms, 147 k-points, spin-polarised): 17 s (bands at 8 k-points) and 28 s (bands at 61 k-points) on 16 vCPUs (AMD EPYC).", "Together these used 54 vCPU-minutes."]}}